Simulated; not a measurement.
{"formula": "AgBi2Se3Cl", "space_group": "P2_1/m", "property": "lattice thermal conductivity", "of": {"temperature_K": 300}, "method": {"name": "the phonons' Boltzmann equation with three-phonon, four-phonon and isotope scattering, and wave-like tunnelling between branches, on forces from r²SCAN+rVV10", "program": "The DFT code, phono3py 4.13 and FourPhonon 1.3, with our own scripts for the force constants", "known_error": "In our tests near 300 K, some in PBEsol, crystals that were too anharmonic for this method or had imaginary modes came out at 0.3 to 4 times the measured value."}, "notes": ["An element's sites are numbered in the order in which the structure lists them.", "Wavevectors q are in the reciprocal axes of the conventional cell.", "The vibrations are calculated without spin–orbit coupling, which can shift them with such heavy atoms.", "The remaining notes are on the crystal's structure and ground state.", "r²SCAN+rVV10 puts Cu's and Ag's filled d levels too high, so such a compound's gap is typically 0.6 to 1.1 eV too narrow, and can close.", "With spin–orbit coupling a gap in r²SCAN+rVV10 is usually too narrow, so it needn't be nearer the real one than the gap without."], "caution": "Some of these results are doubtful; see the notes after them.", "values": {"conductivity_W_per_m_K": null}, "structure": {"cell": {"a": 8.025, "b": 4.105, "c": 11.145, "beta": 104.13}, "sites": [["Ag", "2e", 0.0488, 0.25, 0.4136], ["Bi", "2e", 0.1912, 0.25, 0.9329], ["Bi", "2e", 0.5334, 0.25, 0.3425], ["Se", "2e", 0.0458, 0.25, 0.151], ["Se", "2e", 0.2024, 0.25, 0.6649], ["Se", "2e", 0.69, 0.25, 0.5884], ["Cl", "2e", 0.5948, 0.25, 0.9021]], "relaxed_in": "r²SCAN+rVV10", "starting_structure": "a measured one from the Crystallography Open Database"}, "ground_state": {"method": "r²SCAN+rVV10", "program": "dft", "energy_above_hull_meV_per_atom": 0, "magnetic_order": "none"}, "notes_on_the_results": {"notes": ["The conductivity isn't settled, since at 300 K the calculated widths of its phonons are on average 8.9% of their frequencies, and we trust this perturbation theory only up to 8%. The fitted force constants give no imaginary phonon.", "The solution itself came to 0.59 W/(m K), as a mean over directions. That and the figures below may be far off, and count as no values. In our tests, crystals that were too anharmonic mostly came out at 0.4 to 0.9 times their measured conductivities, but CuI at 4 times. The force constants were fitted to the forces in 100 randomly displaced supercells, with Born charges found by perturbation theory with r²SCAN.", "By direction, the solution came to 0.54 W/(m K) along a, 0.75 along b and 0.51 along c, and its principal values are 0.42, 0.59 and 0.75. The lowest lies 34° from the normal to a and b.", "The heat capacity is 1.59 MJ/(m³ K). In displacements as large as classical thermal motion's, the cubic forces are 21% of the harmonic ones. The strongest bonds set that figure, which says little of a loosely held atom. Over all the modes, most of which carry little heat, the phonons' widths are on average 8.9% of their frequencies. Four-phonon collisions make 16% of the scattering of those that carry the heat.", "Half of the heat is carried by phonons below 27 cm⁻¹, and nine tenths below 113, in a spectrum that reaches 198. Half is carried by free paths of over 4.7 nm, in modes that hold 1.1% of the heat capacity. Half is carried by phonons that are faster than 1.3 km/s, and half by those that live longer than 3.8 ps. These medians follow whichever modes still carry the heat, so more scattering can raise them.", "By frequency, in steps of 20 cm⁻¹ from zero, the shares of the heat are 36, 29, 11, 5, 4, 6 and 4%, with 4% above 140. By branch, counted from the lowest at each wavevector, the first 6 carry 19, 20, 20, 6, 2 and 2%, and the other 36 together 31%.", "These are the 8 modes with the largest shares of the heat on this mesh of 525 wavevectors, each with its number of equivalent wavevectors, its frequency, speed and lifetime, and their joint share: branch 3 at q = (0, 1/15, 0), ×2, 18 cm⁻¹, 3.2 km/s, 23 ps, 5.0%; branch 3 at q = (1/7, 0, 0), ×2, 17 cm⁻¹, 2.7 km/s, 19 ps, 3.4%; branch 2 at q = (1/7, 0, 0), ×2, 11 cm⁻¹, 1.8 km/s, 36 ps, 2.8%; branch 3 at q = (1/7, 0, −1/5), ×2, 24 cm⁻¹, 3.0 km/s, 12 ps, 2.6%; branch 2 at q = (0, 0, 1/5), ×2, 11 cm⁻¹, 1.6 km/s, 38 ps, 2.5%; branch 2 at q = (1/7, 1/15, 0), ×4, 13 cm⁻¹, 1.7 km/s, 22 ps, 2.4%; branch 1 at q = (1/7, 1/15, 0), ×4, 11 cm⁻¹, 1.3 km/s, 35 ps, 2.4%; branch 3 at q = (0, 0, 1/5), ×2, 19 cm⁻¹, 2.9 km/s, 10.0 ps, 2.1%. The modes nearest Γ also stand for the longer waves that the mesh misses, so their shares, and those of the lowest frequencies, depend on the mesh. The four-phonon rates are sampled at random, so the lifetime and share of a mode that is scattered mostly that way can be far off.", "It would be 12% higher without four-phonon scattering, the same with one isotope of each element, and the same by relaxation times, which treat every collision as resisting the flow. Tunnelling between modes gives 41% of it, or 0.24 W/(m K), which is left out of the shares of the heat above. Our own correction for the longest sound waves, which phono3py's mesh samples poorly, gives 8% of the conductivity. In grains of 100 nm, whose walls scatter every phonon, it is 0.54 W/(m K), or 92% as much. That includes 0.24 W/(m K) of tunnelling, which was calculated again with the walls' scattering added to the modes' widths. Of the heat in those grains, tunnelling aside, half is carried below 32 cm⁻¹ and nine tenths below 118, and the lowest three branches carry 53%. With tunnelling, the conductivity within such a grain is 0.48 W/(m K) along a, 0.70 along b and 0.47 along c. Tunnelling isn't calculated again for the mean values without four-phonon scattering and with one isotope of each element, but is held at 0.24 W/(m K).", "By the fitted force constants, the lowest optical mode at Γ is 24 cm⁻¹, moving the atoms mostly along b, with 69% of its kinetic energy on Bi (36% on Bi1 and 33% on Bi2), 13% on Ag and 13% on Se (12% on Se1); and the lowest mode of the waves that double the cell, at q = (0, 0, 1/2), is 14 cm⁻¹, moving the atoms mostly along b, with 57% of its kinetic energy on Bi (56% on Bi2), 26% on Ag and 17% on Se. Under 40 cm⁻¹ the fit can be off by tens of cm⁻¹, and can hide a weak instability. A mode can be low because its atoms are heavy, so these shares needn't show which atom is held most loosely.", "At 300 K its phonons are strongly damped. Heat then also shifts their frequencies, which is left out, and can change the value by a third or more.", "A separate calculation of its harmonic spectrum, by frozen waves, found no imaginary mode at its own wavevectors."]}, "run_times": {"this_property": ["Drawing of randomly displaced supercells: 2 s on 4 vCPUs (AMD EPYC).", "r²SCAN+rVV10 single point, 104 runs: from 11 s (42 atoms, 8 k-points) to 99 s (70 atoms, 12 k-points) on 16 vCPUs, summing to 64 min.", "r²SCAN DFPT permittivity and Born charges with their ground state (14 atoms, 70 k-points, 270-point k-mesh for the density and further k-points of its own for the field's response): 3.1 min on 16 vCPUs (AMD EPYC).", "phono3py and FourPhonon, phonon Boltzmann transport with three-phonon scattering and randomly sampled four-phonon processes, after a fit of force constants to given forces (14 atoms, 525 three-phonon q-points): 5.6 min on 16 vCPUs (AMD EPYC).", "Together these used 20 vCPU-hours."]}}